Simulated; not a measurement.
{"formula": "Y3Cu7Al2", "space_group": "R-3m", "property": "optical response and colour of a metal", "method": {"name": "r²SCAN", "program": "dft", "known_error": "In our tests on 21 metals, its reflectance near 633 nm missed the measured one by 4 percentage points in the median, but by 19 to 28 in copper, TiN and AuAl₂, and in an earlier test by 38 in VN."}, "notes": ["The spectrum is that of independent particles, without local fields or spin–orbit coupling. The free electrons' damping isn't calculated, but taken as 0.1 eV. The transitions between bands are smeared by 0.1 eV, and their lifetimes, which would smooth peaks and dips, are left out.", "A reflectance is a flat surface's at normal incidence, and the colour is that of its mirror reflection in daylight. They and ε are means over polarisations. The film is free-standing and has that mean ε, and the sunlight is AM1.5G. The sphere is far smaller than the wavelength, and a value for a range is a mean over photon energy.", "r²SCAN puts the filled d bands of Cu too high, so any transitions from them begin too low, in a true metal by some tenths of an eV.", "The lowest plasmon is taken as the first energy at which ε₁ rises through zero with an ε₂ under 2, or under 5 if that zero is sharp. The strongest peak of energy loss can lie far higher. Over 8 eV ε₁ often grazes zero, so the plasmon can be many eV wide, and another zero could have counted. Its energy hasn't been tested against measurement."], "structure": {"cell": {"a": 5.235, "c": 24.532}, "sites": [["Y", "3a", 0, 0, 0], ["Y", "6c", 0, 0, 0.1403], ["Cu", "3b", 0, 0, 0.5], ["Cu", "18h", 0.1666, 0.8334, 0.2516], ["Al", "6c", 0, 0, 0.3329]], "relaxed_in": "r²SCAN", "starting_structure": "a calculated one from the Alexandria database"}, "values": {"unscreened_plasma_energy_of_free_electrons_eV": 4.06, "least_unscreened_plasma_energy_over_polarisations_eV": 3.61, "polarisation_of_plasmon_and_onset": "across c", "lowest_plasmon_eV": 13.71, "interband_onset_eV": null, "reflectance_percent": {"450 nm": 41, "550 nm": 61, "633 nm": 66, "650 nm": 66}, "permittivity_at_633_nm": {"ε1": -10, "ε2": 14}, "interband_ε2": {"0.5 eV": 78, "0.75 eV": 49, "1 eV": 42, "1.25 eV": 32, "1.5 eV": 20, "2 eV": 13, "3 eV": 7.0, "5 eV": 9.2}, "plasmonic_quality_−ε1/ε2_at_633_nm": 0.75, "colour_CIELAB": {"L*": 82, "a*": -1, "b*": 18, "C*": 18}, "sunlight_absorbed_by_an_opaque_piece_percent": 35, "daylight_through_a_10_nm_film_percent": 37, "width_of_hyperbolic_range_eV": 0.0, "absorption_of_a_small_sphere_in_water_um2_per_um3": {"400 to 700 nm": 28, "700 to 1350 nm": 4.6}, "mean_interband_ε2_from_800_to_2500_nm": 40}, "ground_state": {"method": "r²SCAN", "program": "dft", "energy_above_hull_meV_per_atom": 66, "magnetic_order": "none"}, "notes_on_the_results": {"notes": ["The free electrons' plasma energy is 4.06 eV (4.3 across c and 3.6 along c). The plasmon is given for light polarised across c, where the crystal conducts best. That polarisation's ε₁ first rises through zero at 2.97 eV, but with an ε₂ of 6.9 that is too damped to count as a plasmon. The lowest zero that is sharp, or has little loss, is the plasmon at 13.71 eV.", "Up to 8 eV, the mean ε₂ of the transitions between bands has a local peak of 11 at 4.1 eV. For light polarised across c, the ε₂ of the transitions between bands is already over 1 at 0.3 eV, the lowest energy that is looked at, so no onset is given. A clear window, in which it stays under 1 just above the plasmon, is looked for only where the plasmon lies under 5 eV.", "At 633 nm, depending on the polarisation, it reflects 64% across c and 71% along c, a contrast of 7 points.", "Between 0.5 and 5 eV, a small sphere of it in water absorbs with its most prominent peak at 2.70 eV, where its cross-section for each volume is 43 μm² per μm³ and ε is −2.2 + 6.2i. By 5 eV that cross-section has risen further, to 56. The sphere's plasmon needs ε₁ near −3.5 and a small ε₂.", "From 4.00 eV to 4.17 eV, ε₁ is negative for one polarisation and positive for another, and that is the widest of several such stretches. But to count as hyperbolic it has to be larger in size than ε₂ in both, and no such range is 0.05 eV wide. Within that stretch it comes nearest at 4.09 eV, where ε is 0.92 + 11i across c and −0.81 + 10i along c."]}, "run_times": {"this_property": ["r²SCAN single point with independent-particle optics (12 atoms, 338 k-points, 169-point k-mesh for the optics, 163 bands, k·p interpolation between the k-points): 1.9 min on 4 vCPUs (Intel Xeon)."]}}